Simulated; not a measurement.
{"formula": "Cs2ReCl6", "space_group": "Fm-3m", "property": "band gap and magnetic moments under pressure", "method": {"name": "r²SCAN+rVV10, from cells of slightly less and more volume with the shape and atoms relaxed, at 0 K", "program": "dft", "known_error": "In our tests of r²SCAN on nine mostly stiff crystals without moments, the gap's dE/d ln V was on average 1.0 eV from the measured one and its dE/dP 7 meV per GPa, though a soft crystal's error per GPa can be many times that, and those tests say nothing of a magnet's slopes."}, "notes": ["The slopes leave out spin–orbit coupling, which can change them.", "The remaining notes are on the crystal's structure and ground state.", "Without a U, the gap in r²SCAN+rVV10 of a compound with moments on an open d shell can be several times too narrow.", "The magnetic orders were compared without spin–orbit coupling, which is strong on Re, and can change which is lowest.", "r²SCAN+rVV10 can choose the wrong magnetic order, or give one to a crystal that really has none."], "values": {"gap_slope_with_pressure_meV_per_GPa": -84.6, "gap_slope_with_log_volume_eV": 1.36, "least_direct_gap_slope_with_log_volume_eV": 1.03, "log_moment_slope_with_log_volume": 0.05, "hydrostatic_bulk_modulus_GPa": 16.0}, "structure": {"cell": {"a": 10.168}, "sites": [["Cs", "8c", 0.25, 0.25, 0.25], ["Re", "4a", 0, 0, 0], ["Cl", "24e", 0.233, 0, 0]], "relaxed_in": "r²SCAN+rVV10", "starting_structure": "a measured one from the Crystallography Open Database"}, "ground_state": {"method": "r²SCAN+rVV10", "program": "dft", "energy_above_hull_meV_per_atom": 0, "band_gap_eV": 1.86, "band_gap_with_spin_orbit_eV": 1.81, "magnetic_order": "antiferromagnetic"}, "notes_on_the_results": {"notes": ["With 2% less and more volume (steps of 0.02 in ln V), and the shape and atoms relaxed, in the same magnetic order, the pressure changes by +0.34 and −0.30 GPa, which is a bulk modulus of 16.0 GPa.", "The r²SCAN+rVV10 gap changes by −28 meV when squeezed and by +26 meV when stretched, so dE/d ln V is 1.36 eV and dE/dP is −84.6 meV per GPa.", "The least direct gap changes by −21 meV when squeezed and by +20 meV when stretched, so its dE/d ln V is 1.03 eV and its dE/dP is −64.6 meV per GPa.", "The integral of the spin density's size, which is 0.36 μB per atom, changes by −0.11% when squeezed and by +0.10% when stretched, so d ln m/d ln V is 0.05."]}, "run_times": {"this_property": ["r²SCAN+rVV10 relaxation in a fixed cell, 5 runs (18 atoms, 72 k-points, spin-polarised): from 12 s (2 steps) to 19 s (3 steps) on 16 vCPUs (AMD EPYC), summing to 76 s.", "r²SCAN+rVV10 single point with band energies, 3 runs (18 atoms, 72 k-points, bands at 21 k-points, spin-polarised): 15 to 17 s each on 16 vCPUs (AMD EPYC), summing to 49 s.", "Together these used 33 vCPU-minutes."]}}